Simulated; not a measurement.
{"formula": "GaSe", "space_group": "P6_3/mmc", "property": "point defect", "of": {"defect": "Ga vacancy"}, "method": {"name": "HSE06 supercell at one k-point, with the atoms held where r²SCAN+rVV10 left them after a search in PBEsol, and corrected for its size", "program": "VASP 6.6.1, with our DFT code for the band gap and the permittivities, and pydefect 0.10.1 for the correction", "known_error": "This sort of defect wasn't checked systematically, but donors' levels deeper than 0.1 eV were 0.3 eV from measured ones on average, and anion vacancies' 0.5 eV."}, "notes": ["Charges from +3 to −3 were calculated, in a supercell of 56 atoms whose images lie 9.9 Å apart. There, at one mean-value k-point, away from Γ, VASP relaxed 22 defect structures with PBEsol, and then, with r²SCAN+rVV10, the best at each charge that the defect held. A relaxation stops, often at its first step in the second functional, once it is predicted to gain under 4 meV more in the first or 8 meV in the second, and that gain is counted. One that runs out of steps may have up to 50 meV left. The size correction (after Kumagai and Oba) uses a static permittivity of 6.0 to 10.3 by axis.", "Only the nearest neighbours are listed, so longer bonds may be left out.", "A shallow level's depth isn't the hybrid's own, since the model takes its mass and permittivity from the study in r²SCAN.", "The remaining notes are on the crystal's structure and ground state.", "The gap in r²SCAN+rVV10 is typically 20 to 30% too narrow, by our tests."], "caution": "Some of these results are doubtful; see the notes after them.", "values": {"host_band_gap_eV": 1.88, "stable_charges": [0, -1, -3], "further_charges_may_be_stable": true, "transition_levels": [{"charges": "0/-1", "above_valence_band_eV": 0.06, "below_conduction_band_eV": 1.82, "kind": "shallow acceptor"}, {"charges": "-1/-3", "above_valence_band_eV": 1.86, "below_conduction_band_eV": 0.02}]}, "structure": {"cell": {"a": 3.754, "c": 16.115}, "sites": [["Ga", "4f", "1/3", "2/3", 0.1745], ["Se", "4f", "1/3", "2/3", 0.6027]], "relaxed_in": "r²SCAN+rVV10", "starting_structure": "a measured one from the Crystallography Open Database"}, "ground_state": {"method": "r²SCAN+rVV10", "program": "our DFT code", "energy_above_hull_meV_per_atom": 0, "magnetic_order": "none"}, "notes_on_the_results": {"notes": ["VASP then ran HSE06 on four of the defect's structures and on the perfect cell, with the atoms held. Those are the states that were stable in r²SCAN or might become so, and the hybrid hasn't tested any other charge. The valence-band top is the perfect cell's highest level, moved by r²SCAN's step from its k-point to the true top, and the gap of 1.9 eV is HSE06's by our DFT code.", "As the Fermi level rises through the gap, the defect's charge goes from 0 to −1, then −3. (0/−1) is shallow: no deeper state of its hole was found, and a hydrogen-like model with a calculated band mass of 0.34 free-electron masses binds it by roughly 0.063 eV. (−1/−3) lies 1.86 eV above the valence-band top and 0.02 eV below the conduction-band bottom. It takes more than one electron at once, but there the charge −2 lies 0.00 eV higher, so near that a negative U isn't shown. No positive state was found to be stable in the gap.", "Counting from the valence-band top, the study from r²SCAN+rVV10's energies, in the same gap, has (0/−1) shallow, about 0.063 eV from the valence-band top by a hydrogen-like model; (−1/−2) at 1.67 eV; (−2/−3) at 1.70 eV.", "At a charge of −1, its nearest Ga (at first 2.43 Å away) moves about 0.8 Å inwards, and its 3 nearest Se (at first 2.46 Å away) move by up to 0.1 Å outwards and 0.6 Å inwards. At a charge of −3, one Ga atom nearby moves 1.1 Å, to lie between two empty sites, and then has 6 Se at 2.99 to 3.30 Å.", "That near the conduction-band bottom, and at so high a charge, (−1/−3) may not lie in the gap at all, given the error of the correction for the cell's size.", "The study in r²SCAN has these doubts, which the hybrid hasn't tested. Two or more of the vacancy's holes can bond the anions around it in many ways, and the search began from few of those. In our tests on cations' vacancies a wider one lowered some states by over 1 eV, and changed the stable charges of 25 of 38, mostly by adding a positive one low in the gap. So at the charges that hold that many holes the energy may be too high, and a stable charge or a level may be missing or wrong."]}, "run_times": {"this_property": ["Our DFT code, r²SCAN single point, 2 runs (8 atoms): 7 s (72 k-points) and 7 s (300 k-points) on 4 vCPUs (AMD EPYC).", "Our DFT code, r²SCAN single point with band energies, 3 runs (8 atoms): from 6 s (72 k-points, bands at 8 k-points) to 11 s (72 k-points, bands at 56 k-points) on 4 vCPUs (AMD EPYC), summing to 23 s.", "Our DFT code, HSE06 single point with band energies (8 atoms, 98 k-points, bands at 3 k-points): 51 s on 16 vCPUs (AMD EPYC).", "Our DFT code, r²SCAN DFPT Γ-point phonons, permittivity and Born charges with their ground state (8 atoms, 128 k-points, 432-point k-mesh for the density and further k-points of its own for the field's response): 32 s on 16 vCPUs (AMD EPYC).", "pydefect, finite-size charge corrections, 27 runs: 2 to 4 s each on 4 vCPUs, summing to 76 s.", "Its runs, timed or not, include those on the perfect crystal, and the semilocal search for the defect's structures."]}}